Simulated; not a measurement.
{"step": "Ru(EtCp)* + H* → Ru* + EtCpH*", "abbreviations": {"EtCpH": "1-ethylcyclopentadiene, C7H10", "EtCp": "ethylcyclopentadienyl, C7H9"}, "face": "Ru(10-11)", "about": "Part of a network of reactions for the thermal atomic layer deposition of Ru on itself. The slab was cut from the crystal at rev-vdW-DF2's lattice (a = 2.711, c = 4.276 Å), and is 6.5 Å thick, with its lowest 50% of atoms held. In rev-vdW-DF2 its surface energy is 10% above that of the lowest face that was tried, (0001). In rev-vdW-DF2's tests of this slab with Cl, CO and an adatom, a finer k-mesh than the energies' moved an energy of adsorption by up to 0.02 eV (1.0%), a wider cell (where the site was the same) by 0.008 eV (0.4%), and more held layers by 0.09 eV (4.8%), where the percentages are of those energies' mean size.", "method": "Plane-wave PAW DFT in our DFT code. rev-vdW-DF2 made the structures and vibrations, from starts that learned potentials proposed, and r²SCAN+rVV10, optB88-vdW and RPBE are single points on those structures. optB88-vdW is close kin to rev-vdW-DF2, so their agreement shows little, and RPBE has no dispersion, so it binds large fragments too weakly. A star marks what is adsorbed. Each fragment is alone in its cell on a clean face, where a film that grows is crowded and rough. Energies are electronic, with no zero-point energy unless they say so. The slab is Ru56, with its lowest 28 atoms held, in a cell of 0.93 nm² by 25 Å, with a dipole correction. Its k-mesh is 2×2 shifted for structures and 3×3 for energies, which are extrapolated from a Gaussian smearing of 0.2 eV. Each energy had a search for lower electronic states. rev-vdW-DF2's also tested for a magnet, and the other methods have spin only where it found one. Wavenumbers are with the slab held still, so by the reduced mass the stretch of a bond to one of its atoms is too low, by up to about half where that atom is much the lighter. Reactants and products are each at their lowest found, and apart, from runs that aren't among those timed here. Atoms count as bonded within 1.22 times the sum of their covalent radii plus 0.1 Å, and hollows of different stacking aren't told apart.", "search": "The learned potential PET-MAD began 64 scans, and refined the lowest, which it also tried at 24 other places. Another learned potential climbed from 32 copies of the lowest tops. DFT tried 1 of the lowest paths, and a lower one may exist. Moves between sites and conformers are taken to be faster than the step. One calculator jumped between all these structures, which is the likely cause of any warning on its trajectory's energy.", "known_errors": ["Against 15 barriers of small molecules on Ru, Rh, Ir and NiAl, derived from measurements (three are those of functionals that match molecular beams, one of them RPBE), the mean absolute error was 0.41 eV (46% of the mean size) in rev-vdW-DF2, 0.50 (55%) in r²SCAN+rVV10, 0.35 (39%) in optB88-vdW and 0.16 (18%) in RPBE. On average rev-vdW-DF2 put the 7 from the gas 0.56 eV (77%) too low, the 5 splittings on the surface 0.29 eV (31%) too low and the 3 recombinations 0.28 eV (22%) too high. In rev-vdW-DF2, 29 differences between them of over 0.2 eV (0.87 on average) were 58% off, and 86% had the right sign. So rev-vdW-DF2 missed our pass mark (0.2 eV and 25%, with differences under 50% off and 85% right in sign). RPBE met it. Trends between faces are barely tested. No measured case had a halogen, a precursor or a large ligand, or was on Mo or a silicide.", "In all 26 whole reactions that were checked against tabulated enthalpies (of metal halides, carbonyls and RuO₄), all four methods put the way from the gaseous precursor to the film too far uphill, by a mean 1.6 to 1.9 eV a molecule (47% to 57% of the mean size). Their spread doesn't show this error, and how it's shared among the steps is unknown.", "A random 162 steps were searched again on PET-MAD alone, about three times as hard and from another seed. In rev-vdW-DF2 its top was over 0.1 eV lower (about 14% of a typical barrier) in 24, and that much higher in 11. Only 10 of the lower ones were converged saddles that lead to the products, and those were at most 0.5 eV lower.", "As a test of the program alone, VASP made r²SCAN+rVV10 single points on the same structures for 1099 steps of smaller fragments without spin. Its barriers differed from our DFT code's by a mean 0.004 eV (0.6% of their mean size), and by at most 0.03."], "outcome": "The top is a saddle that was converged on DFT's forces, with a negative curvature along its mode. DFT relaxations from its two sides gave the structures before and after it. Those could stop at 0.05 eV/Å, so either may be a shelf and no true minimum. It's the highest point of a path of several stages, not all of which DFT followed.", "reaction_energy_eV": {"rev-vdW-DF2": 0.53, "r²SCAN+rVV10": 0.54, "optB88-vdW": 0.67, "RPBE": 1.21, "range": "0.68 eV, 92% of their mean size (0.14 eV without RPBE)", "signs": "agree"}, "in_rev-vdW-DF2": {"apart": {"Ru(EtCp)*": "Ru to 4 Ru", "H*": "H to 3 Ru", "Ru*": "Ru to 4 Ru", "EtCpH*": "C to 1 Ru (×2); C to 2 Ru (×2); H to 1 Ru"}, "along_the_path": {"before": {"eV_against_the_top_on_the_structures_mesh": -1.14, "parting_Ru1–C14_Å": 2.54, "forming_C16–H18_Å": 1.11, "bonded": "Ru to 4 Ru; C to 1 Ru (×4)"}, "top": {"eV_against_the_top_on_the_structures_mesh": 0.0, "parting_Ru1–C14_Å": 3.38, "forming_C16–H18_Å": 1.13, "bonded": "Ru to 2 Ru; H to 1 Ru; C to 1 Ru (×2); C to 2 Ru (×2)"}, "after": {"eV_against_the_top_on_the_structures_mesh": -1.15, "parting_Ru1–C14_Å": 4.26, "forming_C16–H18_Å": 1.13, "bonded": "Ru to 4 Ru; C to 1 Ru (×3); C to 2 Ru"}}, "at_the_top": {"bonds_to_the_slab_Å": {"Ru1–Ru(s)": [2.28, 2.28], "H8–Ru(s)": [1.99], "C9–Ru(s)": [2.2], "C10–Ru(s)": [2.32, 2.51], "C12–Ru(s)": [2.36, 2.4], "C14–Ru(s)": [2.12]}, "own_bonds_Å": {"C2–C6": 1.52, "C6–C9": 1.52, "C9–C10": 1.46, "C10–C12": 1.48, "C12–C14": 1.46, "C9–C16": 1.53, "C14–C16": 1.51}, "bader_charge_e": -0.48, "bader_charges_e": {"Ru1": -0.04, "C2": 0.02, "C6": 0.04, "C9": -0.1, "C10": -0.17, "C12": -0.18, "C14": -0.12, "C16": 0.03}, "work_function_eV": {"clean": 5.2, "with_it": 3.87}, "d_band_centre_of_the_bonded_atoms_when_clean_eV": -1.38, "largest_move_of_a_slab_atom_Å": 0.17, "wavenumbers_cm-1": "88i 63 81 87 112 132 207 216 217 224 266 298 384 394 470 555 578 695 704 739 764 836 875 902 934 939 953 1020 1029 1032 1062 1107 1158 1181 1219 1261 1264 1299 1325 1350 1412 1426 1430 1454 2481 2616 2821 2874 2905 2963 2994 3008 3040 3061", "structure_Å": "Ru1 0.00 0.00 1.61; C2 -5.55 -5.55 3.24; H3 -6.56 -5.69 3.65; H4 -4.82 -5.71 4.05; H5 -5.39 -6.34 2.48; C6 -5.41 -4.16 2.65; H7 -5.60 -3.40 3.43; H8 -6.31 -3.97 1.98; C9 -4.06 -3.82 2.02; C10 -2.99 -4.80 1.91; H11 -3.12 -5.84 2.23; C12 -1.69 -4.12 2.01; H13 -0.79 -4.60 2.41; C14 -1.95 -2.69 2.21; H15 -1.24 -2.12 2.82; C16 -3.43 -2.51 2.46; H17 -3.63 -2.34 3.54; H18 -3.87 -1.60 1.96; Ru(s) 1.26 -0.01 -0.28; Ru(s) -1.63 0.03 0.02; Ru(s) -6.40 -4.07 -0.01; Ru(s) -3.77 -4.08 -0.15; Ru(s) -1.49 -5.45 0.02; Ru(s) -1.44 -2.69 0.15"}}, "run_times": ["a search for a fragment's poses with the learned potential PET-MAD (73 atoms): 684 s on 16 vCPUs (AMD EPYC).", "a search for a step's saddles with the learned potential PET-MAD (74 atoms): 3,547 s on 16 vCPUs (Intel Xeon).", "rev-vdW-DF2 search for a saddle and its ends in our DFT code, with the learned potential PET-MAD choosing the steps (74 atoms): 921 s on 16 vCPUs (Intel Xeon).", "rev-vdW-DF2 relaxation of a slab in our DFT code (56 atoms): 27 s on 16 vCPUs (AMD EPYC).", "rev-vdW-DF2 single point on a slab in our DFT code, with a search for lower electronic states, 3 runs (56 to 74 atoms): 19 to 386 s each on 16 vCPUs (AMD EPYC).", "r²SCAN+rVV10 single point on a slab in our DFT code, with a search for lower electronic states, 2 runs (56 to 74 atoms): 107 to 197 s each on 16 vCPUs (AMD EPYC).", "optB88-vdW single point on a slab in our DFT code, with a search for lower electronic states, 2 runs (56 to 74 atoms): 59 to 68 s each on 16 vCPUs (AMD EPYC, Intel Xeon).", "RPBE single point on a slab in our DFT code, with a search for lower electronic states, 2 runs (56 to 74 atoms): 29 to 44 s each on 16 vCPUs (AMD EPYC).", "searches for saddles and their ends with a learned potential, and not DFT (74 atoms): 28 s on one shared H100.", "rev-vdW-DF2 force constants of an adsorbate by finite differences in our DFT code, 3 runs (74 atoms): 487 to 1,652 s each on 16 vCPUs (AMD EPYC, Intel Xeon)."]}